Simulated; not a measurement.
{"formula": "Ba3Ge2", "space_group": "P4/mbm", "property": "Bader charges", "method": {"name": "r²SCAN, with Bader's analysis of the density", "program": "our DFT code", "known_error": "In our tests on over 100 crystals, our DFT code's and VASP's mean charges of an element differed by 0.01 e in the median, and by about 0.3 e at most, in perchlorates, where our DFT code's match a calculation with all the electrons."}, "notes": ["Sites are numbered by element in the order of the structure's list, and are given only where an element's atoms differ by 0.05 e or more.", "A Bader charge is not an oxidation state: in a salt it's usually smaller, and in an alloy it also counts how the atoms share the space.", "Our own script averages the atoms' charges, and gives any maximum of the density on a bond between two like atoms of a non-metal or metalloid to those atoms.", "Electrons between the atoms, as in an electride, count as an atom's unless the density has a maximum there."], "caution": "The crystal's structure or ground state is in some doubt; see the notes after the results.", "structure": {"cell": {"a": 8.447, "c": 5.191}, "sites": [["Ba", "2a", 0, 0, 0], ["Ba", "4h", 0.1655, 0.6655, 0.5], ["Ge", "4g", 0.3945, 0.8945, 0]], "relaxed_in": "r²SCAN", "starting_structure": "a calculated one from the Alexandria database"}, "values": {"mean_charges_e": {"Ba": 0.96, "Ge": -1.43}, "charges_of_unlike_sites_e": {"Ba1": 0.7, "Ba2": 1.09}, "mean_basin_volumes_Å3": {"Ba": 35.1, "Ge": 40.0}}, "ground_state": {"method": "r²SCAN", "program": "our DFT code", "energy_above_hull_meV_per_atom": 84, "magnetic_order": "none"}, "notes_on_the_results": {"notes": ["The remaining notes are on the crystal's structure and ground state.", "Another structure of this formula, one built by analogy with a form of Ba₃Sn₂, in space group P4_32_12, lies 76 meV per atom below the crystal."]}, "run_times": {"this_property": ["Our DFT code, r²SCAN single point with Bader charges (10 atoms, 250 k-points): 43 s on 4 vCPUs (Intel Xeon)."]}}